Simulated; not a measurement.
{"formula": "ScTiCu4In2", "space_group": "P4/mmm", "property": "electron–phonon coupling and superconductivity", "method": {"name": "Harmonic phonons and their coupling to the electrons by linear response in r²SCAN, without spin–orbit coupling, and then the isotropic Eliashberg equations, with an assumed μ* of 0.13, the conventional value (arXiv:cond-mat/9604124), which we take at the phonons' root mean square energy", "program": "dft", "known_error": "In our tests on 39 superconductors it gave 0.3 to 5.5 times the measured transition temperature, and typically 1.3 times, on 20 its λ was typically 1.5 times the value inferred from experiment, and a few metals that hardly superconduct, or don't, got transitions of up to 12 K."}, "notes": ["The mesh of phonons stands for a supercell 12 Å wide. The electrons' smearing of 0.4 eV, with which the phonons were calculated, can hide a weak charge-density wave. For the sums over the Fermi surface, the phonons and their coupling were interpolated onto a much denser mesh.", "A transition temperature of zero means that none was found down to 0.1 K."], "caution": "Some of these results are doubtful; see the notes after them.", "structure": {"cell": {"a": 4.437, "c": 6.281}, "sites": [["Sc", "1a", 0, 0, 0], ["Ti", "1d", 0.5, 0.5, 0.5], ["Cu", "4i", 0, 0.5, 0.2615], ["In", "1b", 0, 0, 0.5], ["In", "1c", 0.5, 0.5, 0]], "relaxed_in": "r²SCAN", "starting_structure": "a calculated one from the Open Quantum Materials Database"}, "values": {"electron_phonon_coupling_lambda": 0.2, "lambda_by_the_element_that_moves": {"Sc": 0.02, "Ti": 0.03, "Cu": 0.1, "In": 0.05}, "three_lowest_branches_share_of_lambda_percent": 28, "most_strongly_coupled_share_of_the_zone_that_gives_half_of_lambda_percent": 45, "superconducting_temperature_K": 0.0, "superconducting_temperature_at_other_mu_star_K": {"0.10": 0, "0.16": 0}, "superconducting_temperature_anisotropic_K": 0.0, "sommerfeld_coefficient_with_phonon_enhancement_mJ_per_K2_per_mol_of_formula_units": 6.1, "states_of_both_spins_at_fermi_level_per_eV_per_atom": 0.27, "plasma_energy_eV": 4.1, "root_mean_square_fermi_speed_1e6_m_per_s": 0.6, "coupling_weighted_logarithmic_mean_phonon_energy_meV": 14, "coupling_weighted_root_mean_square_phonon_energy_meV": 18, "lambda_times_mean_square_phonon_energy_meV2": 63, "phonon_energy_below_which_half_of_lambda_lies_meV": 14, "highest_phonon_energy_meV": 32}, "ground_state": {"method": "r²SCAN", "program": "dft", "energy_above_hull_meV_per_atom": 25, "magnetic_order": "none"}, "notes_on_the_results": {"notes": ["With an eighth of the points on the mesh for the Fermi surface, λ comes out within 1%. The full mesh's density of states is within 3% of the converged one. The phonons' own mesh wasn't refined. At q = (0.5, 0, 0), q = (0.5, 0, 0.5), q = (0.5, 0.5, 0) and q = (0.5, 0.5, 0.5) in the reciprocal axes of the cell that is given, where a distortion would double the primitive cell, the phonons are merely interpolated, so an instability there could be missed."]}, "run_times": {"this_property": ["r²SCAN single point, 2 runs (8 atoms): 4 s (72 k-points) and 14 s (720 k-points) on 4 vCPUs (Intel Xeon).", "r²SCAN relaxation (8 atoms, 294 k-points, 5 steps): 12 s on 4 vCPUs (Intel Xeon).", "r²SCAN DFPT electron–phonon coupling with its ground state, Boltzmann resistivity and Eliashberg equations (8 atoms, 486 k-points, 18-point q-mesh, 9,216-point fine k- and q-mesh): 9.9 min on 60 vCPUs (Intel Xeon).", "Together these used 10 vCPU-hours."]}}